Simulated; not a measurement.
{"what": "Modifying a surface, as before an etch: O replaced by 2 F, on fluorinated MgO(111), with 13.1 bridging F per nm²", "coverage": "2 exchanges in the cell, which is 2.2 per nm², or 1/6 for each (1×1) cell of the unreconstructed face", "series": "The coverage changes, through 1, 2, 3, 4 and 6 in the cell.", "method": "Plane-wave PAW DFT in our DFT code, with a smooth cutoff centred on 570 eV, a Γ-centred 2×2 mesh, a dipole correction, and Gaussian smearing of 0.02 eV, extrapolated to zero. Slabs and gases were relaxed in r²SCAN+rVV10. RPBE, rev-vdW-DF2 and HSE06 are single points on the r²SCAN+rVV10 structures and lattice, and of those only rev-vdW-DF2 has dispersion. The cell keeps the untreated lattice, so a modified layer can be strained. Energies have no zero-point, thermal or spin–orbit terms, and none is a barrier. Each slab's energy had a search for lower electronic states, spin-polarised ones included (a lighter one in HSE06). Each gas is the lowest of a few shapes, in each functional's own lowest spin, which needn't be the measured ground state.", "starting_surface": "Mg₃₆F₂₄O₂₄, over 91.5 Å². The slab was cut from the bulk crystal, with 3 layers of Mg, of which the lowest is held. Its outer plane is of F. Its back has the same ending, which is held too.", "search": "Basin hopping with short anneals, on the learned potentials PET-MAD-XS and PET-MAD-S (1.6), which have no spin, tried 5,971 structures, with the added atoms on the surface, in its bonds and beneath it. From the lowest, 200 more were tried on another learned potential. The surface's own atoms could move, but none was added or lost beyond the exchange, which fixes only the net composition. A structure didn't count if a molecule had come off, if two like added atoms had bonded, if one lay among the held atoms, or if it stood over 6 Å above the starting top. DFT calculated 18 of them and relaxed 5, with PET-MAD-S choosing the optimiser's steps. The lowest in this cell needn't be the real surface's form, nor one that it can reach.", "known_errors": "This surface's values haven't been checked against measurements. On elemental metals, r²SCAN+rVV10 overbound 14 measured adatoms by a mean 12% of their bonds (0.41 eV), and RPBE erred by 5%. Against nine measured enthalpies of reactions among main-group gases, the bare electronic energies were off by a mean 2% (0.16 eV) in r²SCAN+rVV10, 8% in RPBE, 5% in rev-vdW-DF2 and 2% in HSE06. Against four of tungsten's fluorides, which also lack spin–orbit coupling, r²SCAN+rVV10 overbound by a mean 7% (0.9 eV). Removal energies haven't been checked against measurements, and aren't etch rates. They can jump by several eV between coverages, with how well the hole heals. Of about 1,600 whose remaining atoms another calculation also reached, a fifth were over 10% lower with the rest in its lowest known form. RPBE's removal energies can be far below the others'. In one test each on Si, TiN and HfO₂, relaxing the slabs in RPBE at its own volume raised them by 1, 5 and 19% (up to 0.65 eV), which closed under a fifth of that difference. A second search, twice as hard and from another seed, ended over 0.05 eV a cell above or below the first in 3 of 78 plain overlayers, and in 33 of 76 rebuilt layers. Those 33 differed by a median 3% of the mean reaction energy (0.04 eV), and four by over 10%. On the same structures and one k-point, VASP differed from our DFT code by a mean 0.7% in both 173 reaction energies (0.01 eV) and 100 removal energies (0.03 eV). Lower structures can still have been missed. A rebuilt layer's shift of levels depends on the structure that its search ended in, which all the methods share. In 76 such layers a second search moved it by a mean 22% (0.24 eV) in r²SCAN+rVV10, and by up to 2 eV, with a change of sign. It moved 78 plain overlayers' shifts by a mean 4%, and seven of those by 0.05 to 0.5 eV.", "lowest_structure_in_r²SCAN+rVV10": "Back bonds broken in the cell, besides those of the atoms that were exchanged: 5. Added atoms that lie beneath a neighbour: 2. Atoms other than H, N, O, S and halogens that lie over 1.2 Å from the starting places that they best match: 3 Mg (up to 2.2 Å; 3 lifted by over 1.5 Å, and at most 2.2).", "reaction_energies_eV (negative is downhill)": [{"reaction": "O(surface) + 2 HF(g) → 2 F(surface) + H₂O(g)", "mean_from_the_starting_surface": {"r²SCAN+rVV10": -0.81, "RPBE": -1.12, "rev-vdW-DF2": -0.89, "HSE06": -0.84}, "methods_on_its_sign": "they agree", "mean_from_1_to_2_in_the_cell": {"r²SCAN+rVV10": -1.51, "RPBE": -1.76, "rev-vdW-DF2": -1.55, "HSE06": -1.5}}, {"reaction": "O(surface) + F₂(g) → 2 F(surface) + 1/2 O₂(g)", "mean_from_the_starting_surface": {"r²SCAN+rVV10": -3.95, "RPBE": -4.16, "rev-vdW-DF2": -3.89, "HSE06": -4.04}, "methods_on_its_sign": "they agree"}], "taking_off_an_atom": {"about": "The energy to take one atom of the surface into the gas, alone or with ligands from within 5 Å. PET-MAD-S ranked up to 12 unlike atoms that have enough within that reach, mostly with only their own and the nearest others, and DFT relaxed what the easiest of those left behind. That had no further search, so each value is an upper bound on its reaction's energy in this cell. A lone atom was taken from a modified site. Bonds and moves are net changes, since a like atom can drop into the hole. Only these products were tried.", "from_this_surface": [{"leaves_as": "MgF₂(g)", "its_unpaired_electrons_in_r²SCAN+rVV10": 0, "energy_eV": {"r²SCAN+rVV10": 3.33, "RPBE": 3.03, "rev-vdW-DF2": 3.2, "HSE06": 3.09}, "methods_on_the_sign": "they agree", "bonds_cut": {"Mg–F": 5}, "net_bonds_gained_by_the_rest": {"Mg–O": 4, "Mg–F": 2}, "its_ligands": "It had 2 of its 2 ligands already.", "atoms_tried": 6, "largest_move_of_the_rest_Å": 1.64}]}, "the_modified_layer": {"about": "All in r²SCAN+rVV10, as means over each group. For the surface's own atoms, two numbers are the values before and after the modification. Bonds are judged by distance. A back bond joins two of the starting surface's atoms, other than H and terminal groups, and counts as broken once it's 25% longer or another atom has gone into it. ICOHP (more negative for a stronger covalent bond, and not a bond energy) and the bond order ICOBI come from our DFT code's own, still provisional projection, and compare only between bonds of the same elements. Bader's charges are left out where their basins are in doubt. Löwdin's depend on the projection, and show only trends.", "added_atoms": [{"atoms": "2 F, bonded to 4 Mg, with at least one of those over 0.6 Å above it", "height_over_those_Å": 0.5, "Bader_charge_e": -0.93, "Löwdin_charge_e": -0.76, "F–Mg": {"length_Å": 2.08, "range_Å": [2.04, 2.15], "ICOHP_eV": -1.03, "ICOBI": 0.08}}, {"atoms": "2 F, bonded to 2 Mg", "height_over_those_Å": 1.17, "Bader_charge_e": -0.89, "Löwdin_charge_e": -0.8, "F–Mg": {"length_Å": 1.914, "ICOHP_eV": -1.48, "ICOBI": 0.14}}], "lowest_and_highest_added_atom_over_the_starting_top_Å": [-2.29, 2.18], "mean_distance_to_the_nearest_like_added_atom_Å": {"F": 3.12}, "the_surface's_atoms": [{"atoms": "6 Mg, bonded to 1 F of the added atoms", "rise_Å": 0.01, "Bader_charge_e": [1.75, 1.76], "change_of_Löwdin_charge_e": 0.01, "back_bonds_an_atom": {"before": 6.0, "kept": 5.0, "lost_in_the_exchange": 1.0}, "kept_back_bonds": {"to": "F, O", "length_Å": [2.072, 2.065], "ICOHP_eV": [-1.36, -1.39], "ICOBI": [0.133, 0.139]}}, {"atoms": "2 lifted Mg, bonded to 1 F of the added atoms", "rise_Å": 1.76, "Bader_charge_e": [1.76, 1.79], "change_of_Löwdin_charge_e": 0.1, "back_bonds_an_atom": {"before": 6.0, "kept": 3.0, "broken": 2.0, "lost_in_the_exchange": 1.0}, "kept_back_bonds": {"to": "F", "length_Å": [1.964, 1.896], "ICOHP_eV": [-1.32, -1.38], "ICOBI": [0.106, 0.126]}}, {"atoms": "1 Mg, bonded to 2 F of the added atoms", "rise_Å": -0.08, "Bader_charge_e": [1.74, 1.75], "change_of_Löwdin_charge_e": 0.03, "back_bonds_an_atom": {"before": 6.0, "kept": 4.0, "lost_in_the_exchange": 2.0}, "kept_back_bonds": {"to": "O", "length_Å": [2.098, 2.049], "ICOHP_eV": [-1.39, -1.52], "ICOBI": [0.141, 0.154]}}, {"atoms": "1 lifted Mg, bonded to 2 F of the added atoms", "rise_Å": 2.17, "Bader_charge_e": [1.76, 1.8], "change_of_Löwdin_charge_e": 0.09, "back_bonds_an_atom": {"before": 6.0, "kept": 3.0, "broken": 1.0, "lost_in_the_exchange": 2.0}, "kept_back_bonds": {"to": "F", "length_Å": [1.964, 1.997], "ICOHP_eV": [-1.32, -1.13], "ICOBI": [0.106, 0.098]}}], "broken_back_bonds_in_the_cell": 5}, "levels_eV": {"about": "The edges are the highest filled and lowest empty levels on the mesh, from the vacuum over the top face. The whole slab's are often states of its untreated back, so the upper half's take only levels with a third or more of their weight above about the starting slab's middle, and can jump by 1 eV or more as a level crosses that share. They are a thin slab's, which may be surface states, and aren't the bulk's ionisation energy or electron affinity.", "edges": {"r²SCAN+rVV10": {"before": {"whole_slab": [-8.13, -1.89], "upper_half": [-8.13, -1.89]}, "after": {"whole_slab": [-6.46, -1.62], "upper_half": [-6.46, -1.62]}}, "HSE06": {"before": {"whole_slab": [-8.96, -1.81], "upper_half": [-8.96, -1.81]}, "after": {"whole_slab": [-7.29, -1.59], "upper_half": [-7.29, -1.59]}}}, "rise_of_the_vacuum_level_over_the_held_atoms'_potential": {"r²SCAN+rVV10": -1.41, "RPBE": -1.36, "rev-vdW-DF2": -1.35, "HSE06": -1.44}}, "other_structures": {"others_that_r²SCAN+rVV10_relaxed_to_within_0.01_to_0.2_eV_a_cell": 0, "some_with_other_sites_or_bonds (which needn't be the next lowest)": [{"r²SCAN+rVV10_energy_above_this_one_eV_a_cell": 0.36, "added_atoms": "1 F bonded to 1 Mg; 1 F bonded to 2 Mg; 1 F bonded to 4 Mg, with at least one of those over 0.6 Å above it; 1 F bonded to 5 Mg, with at least one of those over 0.6 Å above it. Broken bonds of the surface's own: 3."}]}, "structure": {"about": "Relaxed in r²SCAN+rVV10, in Cartesian Å, and without its 24 deepest atoms.", "cell": [[10.276, 0.0, 0.0], [-5.138, 8.899, 0.0], [0.0, 0.0, 26.0]], "added": ["F 2.08 1.32 10.96", "F 2.08 4.61 10.96", "F 2.70 1.50 6.48", "F 2.70 4.44 6.48"], "others": ["Mg 1.79 2.97 9.99", "Mg 1.72 0.07 9.58", "Mg 1.72 5.87 9.58", "F 5.97 7.41 8.98", "F 0.83 7.43 8.98", "F 0.77 4.35 8.92", "F 0.77 1.59 8.92", "F -1.68 8.89 8.85", "F 3.46 5.95 8.85", "F 3.37 2.97 8.84", "F 8.59 0.01 8.81", "F -1.69 5.93 8.81", "F 5.98 4.47 8.79", "F 5.98 1.47 8.79", "F -1.68 2.97 8.77", "Mg 4.27 1.48 7.82", "Mg 4.27 4.46 7.82", "Mg 6.87 2.97 7.82", "Mg -3.40 5.98 7.78", "Mg 1.74 8.86 7.78", "Mg -0.86 7.36 7.73", "Mg 4.28 7.48 7.73", "Mg -0.79 1.51 7.72", "Mg -0.79 4.42 7.72", "O 5.11 5.95 6.64", "O -0.03 8.89 6.64", "O 5.07 2.97 6.63", "O 7.66 4.44 6.60", "O 7.66 1.50 6.60", "O -2.53 7.35 6.56", "O 2.60 7.49 6.56", "O -0.06 5.90 6.55", "O 10.22 0.03 6.55", "O -0.07 2.97 6.51", "Mg -4.25 7.48 5.44", "Mg 0.89 7.35 5.44", "Mg 0.82 4.44 5.44", "Mg 0.82 1.50 5.44", "Mg 5.99 4.47 5.39", "Mg 5.99 1.46 5.39", "Mg -1.71 8.81 5.38", "Mg 3.43 6.03 5.38", "Mg 8.54 2.97 5.36", "Mg -1.72 5.91 5.36", "Mg 8.55 0.03 5.36", "Mg 3.47 2.97 5.31", "O 1.74 2.97 4.22", "O 1.73 0.03 4.20", "O 1.73 5.91 4.20", "O 4.28 4.46 4.19", "O 4.28 1.48 4.19", "O 6.83 2.97 4.18", "O 6.84 0.00 4.17", "O 6.84 5.94 4.17", "O -0.85 7.41 4.16", "O 4.29 7.42 4.16", "O -0.87 4.45 4.15", "O 9.41 1.49 4.15"]}, "run_times": ["r²SCAN+rVV10 relaxation of the starting surface in our DFT code, with other functionals' single points (84 atoms): 202 s on 16 vCPUs (AMD EPYC).", "r²SCAN+rVV10 relaxations of a gas in our DFT code, with other functionals' single points, 5 runs (2 to 3 atoms): 143 to 1,851 s each on 8 vCPUs (AMD EPYC, Intel Xeon).", "relaxations with the treatment undone, on the learned potential PET-MAD-S (1.6): 93 s on 16 vCPUs (Intel Xeon).", "HSE06 single points in our DFT code, from r²SCAN+rVV10's states (84 atoms): 457 s on 32 vCPUs (AMD EPYC).", "basin hopping on the learned potentials PET-MAD-XS and PET-MAD-S (1.6), 2 runs (86 atoms): 805 to 984 s each on 16 vCPUs (AMD EPYC, Intel Xeon).", "random changes to structures, with no calculation: 7 s on 4 vCPUs (Intel Xeon).", "relaxations with a learned potential, and not DFT (86 atoms): 27 s on one shared H100.", "r²SCAN+rVV10 relaxations of a coverage's candidates in our DFT code, with other functionals' single points (86 atoms): 1,585 s on 16 vCPUs (Intel Xeon).", "r²SCAN+rVV10 relaxations of the surfaces that products leave behind, in our DFT code, with other functionals' single points (83 atoms): 347 s on 16 vCPUs (Intel Xeon).", "HSE06 single points in our DFT code, from r²SCAN+rVV10's states (86 atoms): 36 s on one H100."]}